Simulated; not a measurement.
{"formula": "Tl3SbBr6", "space_group": "P2_1/c", "property": "Mössbauer parameters", "of": {"nucleus": "121Sb"}, "method": {"name": "r²SCAN+rVV10", "program": "dft", "known_error": "In our tests its isomer shifts missed 16 measured ones by 0.5 mm/s on average, and its quadrupole couplings missed 83 measured ones of various elements, three of them Sb's, by 10% in the median."}, "notes": ["The parameters are for atoms at rest. Velocities are for the γ ray of 37.13 keV. The coupling is eQVzz, for the ground level's tabulated quadrupole moment Q of −543 mb (Stone, IAEA, INDC(NDS)-0833, 2021).", "The isomer shift is against InSb, from the density at the nucleus by a straight line that is fitted to the measured shifts of 16 sites. In our tests that line put InSb itself at +0.47 mm/s, and not at zero. How well it ranks similar crystals hasn't been tested.", "Spin–orbit coupling is left out, which can move the gradients at and beside Tl and Sb. In our tests it moved some heavy elements' by next to nothing, and Bi's in Bi₂Se₃ by over half.", "The remaining notes are on the crystal's structure and ground state.", "Without spin–orbit coupling, the gap in r²SCAN+rVV10 of a halide of Tl or Pb is typically about 10% too narrow.", "With spin–orbit coupling a gap in r²SCAN+rVV10 is usually too narrow, so it needn't be nearer the real one than the gap without."], "caution": "The crystal's structure or ground state is in some doubt; see the notes after the results.", "structure": {"cell": {"a": 7.249, "b": 8.61, "c": 12.73, "beta": 120.52}, "sites": [["Tl", "2a", 0, 0, 0], ["Tl", "4e", 0.1929, 0.1013, 0.7493], ["Sb", "2d", 0.5, 0, 0.5], ["Br", "4e", 0.1245, 0.1585, 0.4498], ["Br", "4e", 0.2897, 0.7116, 0.428], ["Br", "4e", 0.4141, 0.0591, 0.2627]], "relaxed_in": "r²SCAN+rVV10", "starting_structure": "a calculated one from the Open Quantum Materials Database"}, "values": {"sites": {"Sb": {"isomer_shift_mm_per_s": -9.63, "quadrupole_coupling_mm_per_s": 0.31, "Vzz_1e21_V_per_m2": -0.7, "asymmetry": 0.52, "Vzz_axis": "at 75° to its shortest bond (to Br)"}}}, "ground_state": {"method": "r²SCAN+rVV10", "program": "dft", "energy_above_hull_meV_per_atom": 19, "magnetic_order": "none"}, "notes_on_the_results": {"notes": ["By Löwdin's projections, Sb's valence shell holds 1.96 s and 2.12 p electrons, of which the p orbital along the axis of Vzz holds 0.71 electrons, and the two across it 0.70 each on average. These counts move charge from anions to cations, so they compare only between sites with like neighbours, and to about 0.03 electron. In our tests an imbalance of under 0.2 electron followed the gradient poorly. In a few test crystals an s electron was worth about −19 mm/s of shift, and a p electron +1.", "The remaining notes are on the crystal's structure and ground state.", "Another structure of this formula, one built by analogy with a form of Tl₃BiCl₆, in space group P4_2/m, lies 18 meV per atom below the crystal."]}, "run_times": {"this_property": ["r²SCAN+rVV10 single point with electric field gradients (20 atoms, 60 k-points): 26 s on 16 vCPUs (Intel Xeon).", "r²SCAN+rVV10 single point (20 atoms, 60 k-points): 12 s on 16 vCPUs (AMD EPYC).", "Together these used 10 vCPU-minutes."]}}